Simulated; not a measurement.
{"formula": "Ga2S3", "space_group": "Cc", "property": "point defect", "of": {"defect": "Ga vacancy", "site": ["Ga", "4a", 0.159, 0.4024, 0.4902]}, "method": {"name": "HSE06 supercell at one k-point, with the atoms held where r²SCAN left them after a search in PBEsol, and corrected for its size", "program": "VASP 6.6.1, with our DFT code for the band gap and the permittivities, and pydefect 0.10.1 for the correction", "known_error": "This sort of defect wasn't checked systematically, but donors' levels deeper than 0.1 eV were 0.3 eV from measured ones on average, and anion vacancies' 0.5 eV."}, "notes": ["Only the nearest neighbours are listed, so longer bonds may be left out.", "The remaining notes are on the crystal's structure and ground state.", "The gap in r²SCAN is typically 20 to 30% too narrow, by our tests."], "caution": "Some of these results are doubtful; see the notes after them.", "values": {"host_band_gap_eV": 2.94, "stable_charges": [2, 1, -1, -3], "transition_levels": [{"charges": "+2/+1", "above_valence_band_eV": 0.28, "below_conduction_band_eV": 2.66}, {"charges": "+1/-1", "above_valence_band_eV": 0.8, "below_conduction_band_eV": 2.14}, {"charges": "-1/-3", "above_valence_band_eV": 1.54, "below_conduction_band_eV": 1.41}]}, "structure": {"cell": {"a": 11.254, "b": 6.459, "c": 7.059, "beta": 121.07}, "sites": [["Ga", "4a", 0, 0.0663, 0], ["Ga", "4a", 0.159, 0.4024, 0.4902], ["S", "4a", 0.0304, 0.4128, 0.1076], ["S", "4a", 0.202, 0.0894, 0.6343], ["S", "4a", 0.3631, 0.4129, 0.117]], "relaxed_in": "r²SCAN", "starting_structure": "a measured one from the Crystallography Open Database"}, "ground_state": {"method": "r²SCAN", "program": "our DFT code", "energy_above_hull_meV_per_atom": 0, "magnetic_order": "none"}, "notes_on_the_results": {"notes": ["Charges from +3 to −3 were calculated, in a supercell of 50 atoms whose images lie 9.7 Å apart. There, at one mean-value k-point, away from Γ, VASP relaxed 45 defect structures with PBEsol, and then, with r²SCAN, the best at each charge that the defect held. A relaxation stops, often at its first step in the second functional, once it is predicted to gain under 4 meV more in the first or 8 meV in the second, and that gain is counted. One that runs out of steps may have up to 50 meV left. The size correction (after Kumagai and Oba) uses a static permittivity of 7.8 to 11.7 by axis. Of two sites it is on the one that is lowest at a charge of −3, by 0.00 eV in PBEsol. Its other charges were started only there, and on another site its levels may differ.", "VASP then ran HSE06 on seven of the defect's structures and on the perfect cell, with the atoms held. Those are the states that were stable in r²SCAN or might become so, and the hybrid hasn't tested any other charge. The valence-band top is the perfect cell's highest level, moved by r²SCAN's step from its k-point to the true top, and the gap of 2.9 eV is HSE06's by our DFT code.", "A hybrid can put a charge's structures and spins in another order than r²SCAN does, and tends to favour bonds between anions. So any other one that r²SCAN had relaxed was to be repeated too, if by r²SCAN's differences of energy it would come within 0.2 eV of being stable in HSE06, or within 0.8 eV where it has more such bonds than r²SCAN's choice. That added one run, at a charge of 0, but that changes none of the stable states.", "As the Fermi level rises through the gap, the defect's charge goes from +2 to +1, then −1, then −3. (+2/+1) lies 0.28 eV above the valence-band top and 2.66 eV below the conduction-band bottom. (+1/−1) lies 0.80 eV above the valence-band top and 2.14 eV below the conduction-band bottom. It takes more than one electron at once (negative U), and there the charge 0 lies 0.20 eV higher. (−1/−3) lies 1.54 eV above the valence-band top and 1.41 eV below the conduction-band bottom. It takes more than one electron at once (negative U), and there the charge −2 lies 0.38 eV higher.", "At a charge of −3, one Ga atom nearby moves 1.3 Å, to lie between two empty sites, and then has 4 S at 2.23 to 2.42 Å. At a charge of −1, one S atom nearby moves 1.2 Å towards the site, and then has 1 S at 2.10 Å and 1 Ga at 2.32 Å, while one other S atom moves 0.6 Å. At a charge of +1, one S atom nearby moves 2.0 Å, into the empty site, and then has 2 S at 2.09 Å. At a charge of +2, with one unpaired electron and 76% of the atoms' spin on two S, one S atom nearby moves 2.3 Å, into the empty site, and then has 2 S at 1.98 to 2.12 Å.", "At a charge of −1 at least one starting structure didn't settle, or rearranged the whole cell, and is left out. At a charge of −1 or above, the vacancy's holes can bond the anions around it in many ways. So further starting structures brought those anions together, or moved one towards the empty site. The most promising new structures, if any, were also relaxed in r²SCAN, and count where it finds them clearly lower. A still lower one isn't ruled out. That near the valence-band top, and at so high a charge, (+2/+1) may not lie in the gap at all, given the error of the correction for the cell's size.", "HSE06 often makes so wide a gap too narrow, by a few tenths of an eV or, in the widest, by over 2 eV, so levels may lie further from one edge or both than is given, and one just inside the true gap may be missed."]}, "run_times": {"this_property": ["Our DFT code, r²SCAN single point (10 atoms, 48 k-points): 10 s on 4 vCPUs (AMD EPYC).", "Our DFT code, HSE06 single point with band energies (10 atoms, 48 k-points, bands at 3 k-points): 65 s on 16 vCPUs (AMD EPYC).", "Our DFT code, r²SCAN single point with band energies (10 atoms, 100 k-points, bands at 4 k-points): 10 s on 4 vCPUs (AMD EPYC).", "Our DFT code, r²SCAN DFPT Γ-point phonons, permittivity and Born charges with their ground state (10 atoms, 72 k-points, further k-points of its own for the field's response): 42 s on 16 vCPUs (AMD EPYC).", "pydefect, finite-size charge corrections, 53 runs: 2 to 3 s each on 4 vCPUs, summing to 2.1 min.", "Its runs, timed or not, include those on the perfect crystal, and the semilocal search for the defect's structures."]}}